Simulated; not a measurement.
{"formula": "FeTa2O6", "space_group": "P4_2/mnm", "property": "magnetic ground state among collinear orders", "method": {"name": "r²SCAN+U (U = 2.5 eV on Fe)", "program": "dft", "known_error": "On oxides and halides with a U in our tests, it told rightly whether a magnet has a net moment or is an antiferromagnet in 158 of 184, missed measured ordered moments by 0.3 μB on average, and gave an order to 10 of 11 that really have none."}, "notes": ["The moments are spins alone, and a site's is that within a sphere whose radius is about 0.4 of its atom's shortest bond.", "The values with spin–orbit coupling rest on a further run, with no atom moved and the spins started along c. All the others leave it out.", "In our tests on oxides, the gap in r²SCAN with a U missed measured ones by 0.5 eV on average, and was about as often too wide as too narrow."], "caution": "Some of these results are doubtful; see the notes after them.", "structure": {"cell": {"a": 4.77, "c": 9.203}, "sites": [["Fe", "2a", 0, 0, 0], ["Ta", "4e", 0, 0, 0.3307], ["O", "4f", 0.3116, 0.3116, 0], ["O", "8j", 0.2932, 0.2932, 0.32]], "relaxed_in": "r²SCAN+U (U = 2.5 eV on Fe)", "starting_structure": "a measured one from the Crystallography Open Database"}, "values": {"magnetic_order": "antiferromagnetic", "kind_of_order_is_decided_in_this_method": true, "net_moment_μB_per_formula_unit": 0.0, "site_moments_μB": {"Fe": [3.49, -3.49]}, "with_spin_orbit": {"sizes_of_spin_moments_μB": {"Fe": 3.49}}, "without_it_on_the_same_k_points": {"sizes_of_spin_moments_μB": {"Fe": 3.49}}, "list_of_orders": [{"order": "the ground state's order (spins opposed in half of the Fe–Fe pairs at 4.77 Å and half at 5.71 Å)", "energy_meV_per_magnetic_atom": -2.5}, {"order": "parallel spins", "energy_meV_per_magnetic_atom": 0}, {"order": "spins opposed in none of the Fe–Fe pairs at 4.77 Å and half at 5.71 Å", "energy_meV_per_magnetic_atom": 0.8}, {"order": "spins opposed in all of the Fe–Fe pairs at 4.77 Å and half at 5.71 Å", "energy_meV_per_magnetic_atom": 1.3}]}, "measured": ["The measured magnetic order is antiferromagnetic, at 2 K, by neutron Laue diffraction, on a single crystal (Chung et al., Journal of Physics: Condensed Matter, 2004).", "A real order can be non-collinear, or repeat over a longer distance than any of the few arrangements that are calculated."], "ground_state": {"method": "r²SCAN+U", "program": "dft", "energy_above_hull_meV_per_atom": 0}, "notes_on_the_results": {"notes": ["By their coarse meshes of k-points, the list's energies can be several meV off.", "Spins are opposed in half of the Fe–Fe pairs at 4.77 Å and in half at 5.71 Å. The spins form (100) layers 2.4 Å apart, two up and two down.", "This is the lowest state found from six collinear starts. The list's distances and energies, per Fe, are from rougher runs with fewer k-points, on the structure relaxed from parallel spins. With the full k-points, and relaxed only where that promised a gain, this state lies 2.4 meV per Fe below parallel spins. The list leaves out further states, from +1.6 up.", "The electrons with a U may settle in several states, and this is the lowest that a search found in this cell."]}}